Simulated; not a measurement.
{"formula": "BaAgInGe2", "space_group": "I-4m2", "property": "surface energy and work function", "of": {"face": "(1 0 1)", "terminations": ["Ag, with Ge at 0.59 Å beneath it as cut", "Ba, with In at 1.08 Å beneath it as cut"]}, "method": {"name": "r²SCAN on a slab", "program": "dft", "known_error": "In our r²SCAN tests, work functions were 0.2 eV too low on average and up to 0.7 (37 faces of 16 crystals), and five elements' mean surface energies within 21% of measurement; compounds' are untested."}, "notes": ["The surface stress is rough: in our test on one face of a metal, it went from 0.8 to 1.9 N/m with the mesh and the thickness.", "The cut breaks 14.1 Ba–Ge (3.57 Å), 10.6 Ba–Ag (3.64 Å), 7.1 Ag–In (3.33 Å), 3.5 Ag–Ge (2.80 Å), 3.5 Ba–In (3.64 Å) and 3.5 In–Ge (2.80 Å) bonds per nm², for the two new faces together.", "The slab's two sides differ, so its energy and stress are their means, and any pair of numbers is in the order of the terminations.", "The slab is bare and stoichiometric. A learned potential (PET-OMat) chose its cut and starting positions, from which r²SCAN relaxed it, with its middle held. A reconstruction may have been missed, and no other thickness was tried."], "values": {"mean_surface_energy_J_per_m2": 0.63, "work_function_eV": [4.53, 1.98], "mean_tensile_surface_stress_averaged_over_directions_N_per_m": 1.1, "outer_atoms_move_out_from_slab_middle_A": [{"Ag": -0.35}, {"Ba": -0.24}]}, "structure": {"cell": {"a": 4.714, "c": 11.072}, "sites": [["Ba", "2a", 0, 0, 0], ["Ag", "2c", 0, 0.5, 0.25], ["In", "2d", 0, 0.5, 0.75], ["Ge", "4e", 0, 0, 0.3858]], "relaxed_in": "r²SCAN", "starting_structure": "a calculated one from the Alexandria database", "slab": {"atoms": 20, "thickness_A": 17.3, "surface_cell": {"a": 4.71, "b": 6.46, "gamma": 111.4}}}, "ground_state": {"method": "r²SCAN", "program": "dft", "energy_above_hull_meV_per_atom": 36, "magnetic_order": "none"}, "notes_on_the_results": {"notes": ["Another cut of this face gives 0.62 J/m², as the mean of its two sides."]}, "run_times": {"this_property": ["The learned potential PET-OMat, first guess at the structure, which DFT may not use (5 atoms): 9 s on 4 vCPUs (AMD EPYC).", "The learned potential PET-OMat, screening and relaxations of candidate slabs, 4 runs (at most 112 atoms): from 28 s (1 face) to 3.0 min (12 faces) on 16 vCPUs, summing to 5.1 min.", "r²SCAN relaxation in a fixed cell, 4 runs (cell with vacuum): from 26 s (20 atoms, 64 k-points, 6 steps) to 2.1 min (30 atoms, 36 k-points, 5 steps) on 16 vCPUs, summing to 5.5 min.", "r²SCAN single point, 6 runs: from 63 s (20 atoms, 144 k-points, cell with vacuum) to 2.8 min (40 atoms, 54 k-points, cell with vacuum) on 16 vCPUs (Intel Xeon), summing to 9.6 min.", "r²SCAN single point, 2 runs (5 atoms): 2.8 min (2,160 k-points) and 5.0 min (1,863 k-points) on 4 vCPUs (Intel Xeon).", "Together these used 5.9 vCPU-hours.", "These runs were for 4 cuts of its faces together."]}}